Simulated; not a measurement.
{"formula": "YPd4Sn", "space_group": "C2/m", "property": "electric field gradients and quadrupole couplings", "method": {"name": "r²SCAN", "program": "our DFT code", "known_error": "In our tests on 74 crystals, 83 quadrupole couplings of various elements lay typically 10% from the measured ones, and within 25% four times in five, though small ones can be far off."}, "notes": ["The gradients are for atoms at rest. Vzz is the tensor's principal value of largest size. A coupling is the size of eQVzz/h, for the isotope's tabulated quadrupole moment Q (Stone, IAEA, INDC(NDS)-0833, 2021). A site's number counts its element's sites in the structure's order.", "Spin–orbit coupling is left out, which can move the gradients at and beside Sn. In our tests it moved some heavy elements' by next to nothing, and Bi's in Bi₂Se₃ by over half."], "caution": "Some of these results are doubtful; see the notes after them.", "values": {"sites": {"Y": {"Vzz_1e21_V_per_m2": 2.14, "asymmetry": 0.84}, "Pd1": {"Vzz_1e21_V_per_m2": -2.2, "asymmetry": 0.37, "Vzz_axis": "at 44° to its shortest bond (to Sn)", "isotope": "105Pd", "quadrupole_coupling_size_MHz": 35.1, "highest_NQR_line_MHz": 10.3}, "Pd2": {"Vzz_1e21_V_per_m2": -4.16, "asymmetry": 0.16, "Vzz_axis": "at 42° to its shortest bond (to Sn)", "isotope": "105Pd", "quadrupole_coupling_size_MHz": 66.4, "highest_NQR_line_MHz": 19.8}, "Sn": {"Vzz_1e21_V_per_m2": -8.91, "asymmetry": 0.31}}}, "structure": {"cell": {"a": 9.561, "b": 3.661, "c": 6.491, "beta": 110.98}, "sites": [["Y", "2a", 0, 0, 0], ["Pd", "4i", 0.33, 0, 0.1804], ["Pd", "4i", 0.3402, 0, 0.6553], ["Sn", "2c", 0, 0, 0.5]], "relaxed_in": "r²SCAN", "starting_structure": "a calculated one from the Alexandria database"}, "ground_state": {"method": "r²SCAN", "program": "our DFT code", "energy_above_hull_meV_per_atom": 94, "magnetic_order": "none"}, "notes_on_the_results": {"notes": ["By Löwdin's projections, Pd1's d orbitals hold 9.38 electrons, and dxy + dx²−y² − (dxz + dyz)/2 − dz² is −0.01, with z along the axis of Vzz; Pd2's d orbitals hold 9.41 electrons, and dxy + dx²−y² − (dxz + dyz)/2 − dz² is +0.01, with z along the axis of Vzz. These counts move charge from anions to cations, so they compare only between sites with like neighbours, and to about 0.03 electron. A positive imbalance makes Vzz more positive, but uneven p orbitals, which aren't counted, often outweigh it.", "The gradient at Pd1 and Pd2 is what is left of large parts that cancel. In our repeats of gradients over 0.3 × 10²¹ V/m² that passed our other checks, our DFT code's and VASP's sizes differed by over a quarter at 3 of 36 sites of Pd and 12 of 55 of Pt.", "At Y and Sn, a coarser mesh of k-points may change the gradient by up to a quarter, or by 0.04 × 10²¹ V/m² where it is small.", "Where the asymmetry is near 1, Vzz's sign and axis say little."]}, "run_times": {"this_property": ["Our DFT code, r²SCAN single point with electric field gradients, 2 runs (6 atoms): 26 s (1,920 k-points) and 59 s (4,200 k-points) on 16 vCPUs (Intel Xeon).", "Our DFT code, r²SCAN single point (6 atoms, 864 k-points): 66 s on 4 vCPUs (Intel Xeon).", "Together these used 27 vCPU-minutes."]}}